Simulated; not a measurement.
{"material": "amorphous Zr₀.₈Si₀.₂O₂ on monolayer WS₂", "family": "amorphous insulators on monolayer channels", "design": {"channel": "WS2", "host": "Zr", "guest": "Si", "share": 0.2, "nitrogen": 0}, "what": "one periodic stack of amorphous Zr₀.₈Si₀.₂O₂ and monolayer WS₂, with two interfaces", "formula": "W12Zr32H8O84S24Si8", "method": "A stack is periodic, with one perfect trigonal prismatic sheet of 12 formula units between the two faces of a film of the insulator. The film was melted and quenched alone by the learned potential PET-MAD, with every mass set to 25 u, and four hydrogens on each face, which extra anions balance (two H₂O in an oxide). Restraints kept it within 21 Å, the anions apart, and each hydrogen on an anion near its face. That potential, with D3's dispersion, laid the sheet on the film and set the stack's height. Then r²SCAN+rVV10 relaxed its atoms for up to about eight steps at Γ, and r²SCAN at one other k-point lined up the sheet and the film's middle by the potentials at their atoms. The insulator's edges are medians over 6 cells of the glass alone, which PET-MAD quenched and r²SCAN relaxed. They are from PBE0 with 1/ε∞ of exact exchange, in one snapshot of PET-MAD's zero-point and 300 K vibrations. The sheet is cut from the 2H crystal, as r²SCAN+rVV10 relaxes that. Its edges are the free sheet's in HSE06, each moved as spin–orbit coupling moves r²SCAN's. The code is our DFT code, but for the crystal, the spin–orbit shifts and the glass's ε∞, which are VASP's.", "check_against_measurements": {"summary": "This method failed its check, against 20 barriers for holes by photoemission on MoS₂ and WS₂ of one or more layers. A change of insulator was 1.31 eV off (root mean square), where 0.5 was allowed and predicting no change gives 1.28. The values were 1.0 eV off, and the worst, one each of TiO₂ and ZnO, 2.5 eV. Three changes of channel on silica were 0.95 eV off, against 0.57. Six conduction edges by internal photoemission were from 0.4 eV too low to 1.4 eV too high. These figures are from before hydrogen was tethered to the anions in the melt. The channel's gap, which the barrier for electrons subtracts, is unchecked, as are the density, the permittivity and the bonds.", "properties": {}}, "caveats": ["The barriers rest on the dipoles of the film's faces, which the potential and the assumed amount of hydrogen set, and the standard errors leave that out. The potential feels no long-range field, and nothing keeps a film unpolarised. So a stack's barriers are for the film's middle, between faces whose own can differ by 2 eV. An insulator that is grown on a sheet may meet it quite differently, and its screening of the sheet's gap isn't included.", "A stack has a gap if r²SCAN gives it over 0.3 eV at its one k-point. The others are averaged in, and the mean is unsound if they are the majority.", "By our own rule, a cell is partly crystallised if its cations' strongest Bragg peak is over half a perfect crystal's. Glassy ones have 0.15 to 0.4 of it, and some lie between.", "The hybrid's gaps of these glasses can miss those of real films by about 2 eV either way. Silica's is 9.9 eV against a measured 8.9 (Afanas'ev and Stesmans, 2000).", "The quick quench leaves defects in some films, such as molecules of water, or silicon with under four anions."], "against_photoemission": "This very pair wasn't compared. In the check's ZrO₂ on monolayer WS₂, the barrier for holes is 0.57 eV below one group's measured value. This design may miss by another amount.", "this_stack": {"electron_barrier_ev": 1.451, "hole_barrier_ev": 2.562, "r2scan_gap_at_one_k_point_ev": 2.411}, "mean_of_all_stacks": {"electron_barrier_ev": 1.439, "hole_barrier_ev": 2.573, "percent_with_a_gap": 100.0}, "partly_crystallised": false, "strongest_bragg_peak_of_the_cations": 0.204, "closest_pair_across_without_hydrogen": {"atoms": "S–O", "angstrom": 2.68}, "hydrogens_on_no_anion": 0, "quench_ps": 13.8, "structure_from_learned_potential": {"lattice_angstrom": [[10.97, 0.0, 0.0], [-5.485, 9.5, 0.0], [0.0, 0.0, 24.911]], "sites_fractional": [["W", 0.1887, 0.6772, 0.0534], ["S", 0.855, 0.3445, 0.9908], ["S", 0.8559, 0.3415, 0.1164], ["W", 0.3547, 0.0096, 0.0533], ["S", 0.0202, 0.6756, 0.9914], ["S", 0.0231, 0.6782, 0.1169], ["W", 0.1891, 0.1772, 0.0525], ["S", 0.855, 0.8425, 0.9903], ["S", 0.8553, 0.8454, 0.1159], ["W", 0.3554, 0.511, 0.0529], ["S", 0.0226, 0.1776, 0.9895], ["S", 0.0235, 0.1783, 0.1137], ["W", 0.5216, 0.8442, 0.0525], ["S", 0.1891, 0.5111, 0.9901], ["S", 0.1889, 0.51, 0.1157], ["W", 0.522, 0.3429, 0.0545], ["S", 0.188, 0.0096, 0.9903], ["S", 0.1886, 0.0115, 0.1158], ["W", 0.6898, 0.6771, 0.0536], ["S", 0.3572, 0.3444, 0.991], ["S", 0.3541, 0.3442, 0.1158], ["W", 0.8555, 0.0103, 0.0523], ["S", 0.5242, 0.6781, 0.9904], ["S", 0.5221, 0.678, 0.1154], ["W", 0.6886, 0.1763, 0.0532], ["S", 0.3544, 0.8433, 0.9902], ["S", 0.3561, 0.8438, 0.1159], ["W", 0.8562, 0.5096, 0.055], ["S", 0.5218, 0.1773, 0.991], ["S", 0.5216, 0.1757, 0.1163], ["W", 0.0217, 0.8436, 0.0536], ["S", 0.69, 0.5078, 0.9933], ["S", 0.6885, 0.5108, 0.1174], ["W", 0.0225, 0.3443, 0.0525], ["S", 0.6889, 0.0107, 0.9897], ["S", 0.6882, 0.0091, 0.1149], ["Zr", 0.1417, 0.7241, 0.7338], ["Zr", 0.2808, 0.021, 0.5274], ["O", 0.3931, 0.4036, 0.4337], ["Si", 0.6364, 0.4738, 0.8575], ["O", 0.3656, 0.265, 0.7589], ["O", 0.1377, 0.0833, 0.5087], ["O", 0.7313, 0.3133, 0.4643], ["Zr", 0.9419, 0.7528, 0.6365], ["O", 0.6393, 0.3636, 0.5646], ["Zr", 0.5784, 0.5277, 0.5722], ["O", 0.066, 0.3088, 0.6036], ["Zr", 0.6799, 0.3438, 0.6505], ["O", 0.3604, 0.4808, 0.7156], ["Si", 0.6977, 0.6907, 0.4532], ["O", 0.8983, 0.145, 0.7587], ["Zr", 0.2827, 0.4996, 0.4249], ["O", 0.8629, 0.8015, 0.464], ["O", 0.3282, 0.7194, 0.7238], ["O", 0.8245, 0.8026, 0.697], ["O", 0.6745, 0.6051, 0.8971], ["O", 0.49, 0.9249, 0.4549], ["O", 0.7769, 0.8738, 0.3627], ["O", 0.6158, 0.7836, 0.4568], ["Zr", 0.39, 0.3235, 0.6752], ["Zr", 0.8168, 0.9624, 0.2802], ["O", 0.7655, 0.8266, 0.8197], ["O", 0.0736, 0.8046, 0.5698], ["O", 0.9313, 0.9969, 0.613], ["O", 0.6563, 0.1366, 0.5453], ["O", 0.091, 0.0699, 0.3996], ["O", 0.2064, 0.6184, 0.372], ["Zr", 0.3591, 0.4321, 0.7969], ["O", 0.4609, 0.1705, 0.4986], ["O", 0.3488, 0.3731, 0.5949], ["O", 0.9218, 0.1351, 0.52], ["Zr", 0.1221, 0.1447, 0.5946], ["O", 0.1412, 0.7085, 0.6468], ["O", 0.2027, 0.4892, 0.272], ["Zr", 0.5052, 0.822, 0.5191], ["Zr", 0.101, 0.7982, 0.3004], ["O", 0.2552, 0.3256, 0.3306], ["O", 0.8152, 0.1337, 0.4213], ["O", 0.4622, 0.6298, 0.5543], ["O", 0.5232, 0.8583, 0.8634], ["Zr", 0.7182, 0.8541, 0.6433], ["Zr", 0.2528, 0.4848, 0.5602], ["O", 0.6639, 0.6046, 0.3966], ["Si", 0.6242, 0.25, 0.5167], ["O", 0.7095, 0.7554, 0.2653], ["Zr", 0.6478, 0.9448, 0.3874], ["O", 0.5263, 0.7213, 0.6667], ["O", 0.4879, 0.2078, 0.6751], ["O", 0.2199, 0.901, 0.3695], ["O", 0.3116, 0.6555, 0.4765], ["O", 0.6444, 0.5707, 0.4988], ["O", 0.1868, 0.1599, 0.6778], ["Zr", 0.0405, 0.1795, 0.4574], ["O", 0.4394, 0.8655, 0.353], ["O", 0.9288, 0.3597, 0.258], ["O", 0.1617, 0.1598, 0.2286], ["O", 0.5768, 0.5207, 0.806], ["O", 0.8808, 0.0703, 0.2095], ["O", 0.334, 0.8464, 0.5601], ["O", 0.2428, 0.7602, 0.2665], ["O", 0.602, 0.1356, 0.383], ["O", 0.0745, 0.9978, 0.791], ["Zr", 0.1776, 0.1169, 0.3181], ["Zr", 0.8182, 0.1346, 0.5833], ["O", 0.0847, 0.8675, 0.701], ["O", 0.2566, 0.5538, 0.6403], ["O", 0.9925, 0.907, 0.2942], ["Zr", 0.2286, 0.0569, 0.7423], ["O", 0.9048, 0.6112, 0.2792], ["Zr", 0.4641, 0.4156, 0.3613], ["Zr", 0.7741, 0.3962, 0.2941], ["Zr", 0.4516, 0.8551, 0.7915], ["O", 0.6165, 0.0092, 0.7573], ["Zr", 0.4576, 0.0725, 0.3174], ["Si", 0.7531, 0.2417, 0.4101], ["O", 0.1185, 0.6189, 0.8122], ["O", 0.9594, 0.7259, 0.3714], ["O", 0.1842, 0.362, 0.4963], ["O", 0.2965, 0.9148, 0.7704], ["Zr", 0.9011, 0.821, 0.7707], ["Zr", 0.8999, 0.4517, 0.7888], ["O", 0.6429, 0.4715, 0.3132], ["O", 0.7651, 0.2833, 0.7266], ["O", 0.9388, 0.3297, 0.8326], ["O", 0.7609, 0.4451, 0.8411], ["Zr", 0.0422, 0.8764, 0.4256], ["O", 0.9963, 0.1485, 0.3102], ["Zr", 0.3002, 0.8044, 0.4189], ["O", 0.3784, 0.5123, 0.8768], ["O", 0.939, 0.6598, 0.7693], ["O", 0.1529, 0.3055, 0.806], ["Zr", 0.5816, 0.7069, 0.8585], ["O", 0.4257, 0.5866, 0.3571], ["O", 0.8347, 0.3122, 0.6176], ["Zr", 0.7812, 0.6893, 0.3253], ["O", 0.9344, 0.0988, 0.8624], ["Zr", 0.3327, 0.6684, 0.3053], ["O", 0.7541, 0.7112, 0.5986], ["O", 0.496, 0.3267, 0.8772], ["O", 0.8505, 0.3552, 0.3628], ["O", 0.0852, 0.3442, 0.4044], ["O", 0.0396, 0.5003, 0.7193], ["O", 0.3952, 0.202, 0.3495], ["O", 0.7558, 0.0618, 0.6682], ["O", 0.1154, 0.5751, 0.5626], ["Si", 0.37, 0.6214, 0.6884], ["Zr", 0.027, 0.4712, 0.6409], ["Si", 0.9848, 0.2157, 0.8154], ["O", 0.8723, 0.5499, 0.6495], ["O", 0.6635, 0.9153, 0.5733], ["O", 0.675, 0.0061, 0.3082], ["Si", 0.1758, 0.7389, 0.5818], ["O", 0.6043, 0.2178, 0.2717], ["Zr", 0.0643, 0.3461, 0.322], ["O", 0.2678, 0.0136, 0.277], ["O", 0.5944, 0.4714, 0.652], ["O", 0.1852, 0.8551, 0.4706], ["O", 0.2655, 0.0811, 0.5977], ["Si", 0.7587, 0.1278, 0.7283], ["O", 0.4502, 0.6639, 0.7943], ["H", 0.0007, 0.4288, 0.2348], ["H", 0.065, 0.1358, 0.2178], ["H", 0.875, 0.1553, 0.2071], ["H", 0.186, 0.1024, 0.2065], ["H", 0.5056, 0.2665, 0.9029], ["H", 0.1681, 0.5703, 0.8221], ["H", 0.3748, 0.4496, 0.9049], ["H", 0.8741, 0.0015, 0.8514]]}, "structure_after_r2scan": {"lattice_angstrom": [[10.97, 0.0, 0.0], [-5.485, 9.5, 0.0], [0.0, 0.0, 24.911]], "sites_fractional": [["W", 0.2246, 0.6851, 0.0522], ["S", 0.8912, 0.3525, 0.989], ["S", 0.8913, 0.3486, 0.1152], ["W", 0.3906, 0.0177, 0.0519], ["S", 0.0567, 0.6836, 0.9896], ["S", 0.0592, 0.6862, 0.1158], ["W", 0.2247, 0.185, 0.0509], ["S", 0.8908, 0.8501, 0.9883], ["S", 0.8904, 0.8524, 0.1147], ["W", 0.3907, 0.5183, 0.0512], ["S", 0.0581, 0.1851, 0.9876], ["S", 0.0582, 0.184, 0.113], ["W", 0.5569, 0.8519, 0.0509], ["S", 0.2238, 0.519, 0.9885], ["S", 0.2246, 0.5175, 0.1147], ["W", 0.5585, 0.3519, 0.0522], ["S", 0.2238, 0.017, 0.9886], ["S", 0.2241, 0.019, 0.1147], ["W", 0.7248, 0.6844, 0.0518], ["S", 0.3922, 0.3521, 0.9886], ["S", 0.3905, 0.3518, 0.1145], ["W", 0.8906, 0.0177, 0.0507], ["S", 0.5582, 0.6856, 0.9882], ["S", 0.5571, 0.6852, 0.114], ["W", 0.7242, 0.1841, 0.0514], ["S", 0.3893, 0.8513, 0.9884], ["S", 0.3919, 0.8519, 0.115], ["W", 0.892, 0.5176, 0.0536], ["S", 0.5571, 0.1849, 0.9888], ["S", 0.5579, 0.1842, 0.1148], ["W", 0.057, 0.8512, 0.0521], ["S", 0.7284, 0.5174, 0.9908], ["S", 0.7241, 0.5182, 0.116], ["W", 0.0581, 0.3512, 0.0513], ["S", 0.7239, 0.0182, 0.9876], ["S", 0.7233, 0.0166, 0.1136], ["Zr", 0.1203, 0.7021, 0.735], ["Zr", 0.2859, 0.0122, 0.5334], ["O", 0.4046, 0.4391, 0.4389], ["Si", 0.6154, 0.4369, 0.855], ["O", 0.3671, 0.2332, 0.7485], ["O", 0.1307, 0.0516, 0.5103], ["O", 0.7202, 0.3374, 0.4621], ["Zr", 0.9259, 0.7593, 0.6356], ["O", 0.6375, 0.3665, 0.5651], ["Zr", 0.5641, 0.5176, 0.573], ["O", 0.0465, 0.2869, 0.6003], ["Zr", 0.6794, 0.3457, 0.6537], ["O", 0.3454, 0.4455, 0.7092], ["Si", 0.7015, 0.7014, 0.4577], ["O", 0.8858, 0.1223, 0.7587], ["Zr", 0.2633, 0.4946, 0.4229], ["O", 0.8659, 0.8158, 0.4681], ["O", 0.2943, 0.6701, 0.7288], ["O", 0.7986, 0.7911, 0.7003], ["O", 0.6328, 0.5562, 0.8972], ["O", 0.4796, 0.9225, 0.4559], ["O", 0.7745, 0.8979, 0.3666], ["O", 0.6183, 0.7927, 0.4604], ["Zr", 0.3665, 0.2696, 0.6627], ["Zr", 0.8182, 0.9922, 0.2831], ["O", 0.7535, 0.8018, 0.8276], ["O", 0.081, 0.8109, 0.5765], ["O", 0.9236, 0.9593, 0.6133], ["O", 0.673, 0.1523, 0.5364], ["O", 0.0841, 0.0913, 0.4042], ["O", 0.1963, 0.6194, 0.3693], ["Zr", 0.3583, 0.3976, 0.7872], ["O", 0.457, 0.1682, 0.5011], ["O", 0.3376, 0.3647, 0.5891], ["O", 0.9227, 0.1125, 0.5236], ["Zr", 0.0933, 0.1208, 0.5858], ["O", 0.1501, 0.7, 0.6505], ["O", 0.1961, 0.5038, 0.2723], ["Zr", 0.4964, 0.8128, 0.5187], ["Zr", 0.0987, 0.8295, 0.3045], ["O", 0.2427, 0.3611, 0.3482], ["O", 0.7958, 0.1492, 0.4244], ["O", 0.4465, 0.6217, 0.5536], ["O", 0.4924, 0.8201, 0.8601], ["Zr", 0.6925, 0.8405, 0.6465], ["Zr", 0.2401, 0.4696, 0.5584], ["O", 0.6713, 0.6218, 0.3997], ["Si", 0.6226, 0.2603, 0.5158], ["O", 0.7093, 0.7863, 0.2687], ["Zr", 0.6339, 0.9539, 0.3883], ["O", 0.5002, 0.7064, 0.6672], ["O", 0.4936, 0.1851, 0.6627], ["O", 0.2276, 0.9276, 0.3744], ["O", 0.3033, 0.6553, 0.4737], ["O", 0.6498, 0.5799, 0.5023], ["O", 0.1593, 0.1275, 0.6793], ["Zr", 0.9994, 0.1837, 0.451], ["O", 0.4322, 0.8761, 0.353], ["O", 0.9209, 0.39, 0.2586], ["O", 0.1671, 0.2045, 0.2365], ["O", 0.5754, 0.4936, 0.8007], ["O", 0.8969, 0.106, 0.2138], ["O", 0.3321, 0.8443, 0.5637], ["O", 0.2396, 0.7853, 0.2732], ["O", 0.581, 0.1458, 0.3869], ["O", 0.0438, 0.9573, 0.7962], ["Zr", 0.1701, 0.1511, 0.3239], ["Zr", 0.8066, 0.13, 0.5824], ["O", 0.0557, 0.8413, 0.7034], ["O", 0.2372, 0.525, 0.6395], ["O", 0.9893, 0.9415, 0.2984], ["Zr", 0.1954, 0.0332, 0.7449], ["O", 0.9027, 0.6431, 0.2836], ["Zr", 0.4704, 0.4494, 0.3655], ["Zr", 0.7603, 0.4202, 0.2919], ["Zr", 0.436, 0.8242, 0.7867], ["O", 0.6052, 0.9795, 0.7526], ["Zr", 0.4407, 0.0908, 0.3219], ["Si", 0.7349, 0.2579, 0.4093], ["O", 0.1025, 0.6031, 0.8133], ["O", 0.9656, 0.7639, 0.3748], ["O", 0.1634, 0.3502, 0.4922], ["O", 0.2792, 0.891, 0.7657], ["Zr", 0.8715, 0.7858, 0.7731], ["Zr", 0.8881, 0.4276, 0.7921], ["O", 0.6384, 0.5021, 0.3122], ["O", 0.7509, 0.2625, 0.7304], ["O", 0.9646, 0.3245, 0.8288], ["O", 0.7439, 0.4081, 0.8459], ["Zr", 0.0526, 0.903, 0.435], ["O", 0.9906, 0.1828, 0.3174], ["Zr", 0.2922, 0.8057, 0.4185], ["O", 0.3538, 0.4815, 0.8648], ["O", 0.913, 0.6266, 0.7698], ["O", 0.1512, 0.2551, 0.7976], ["Zr", 0.5604, 0.6754, 0.8565], ["O", 0.4341, 0.6172, 0.3571], ["O", 0.8244, 0.3053, 0.6188], ["Zr", 0.7833, 0.7196, 0.3283], ["O", 0.9278, 0.0852, 0.8625], ["Zr", 0.3316, 0.6836, 0.303], ["O", 0.7272, 0.6994, 0.6028], ["O", 0.4651, 0.287, 0.8647], ["O", 0.8286, 0.3679, 0.3607], ["O", 0.0497, 0.3611, 0.4087], ["O", 0.0146, 0.4779, 0.7183], ["O", 0.3862, 0.2331, 0.3505], ["O", 0.755, 0.0567, 0.6662], ["O", 0.1107, 0.5729, 0.5632], ["Si", 0.3482, 0.5884, 0.6891], ["Zr", 0.0179, 0.4637, 0.6403], ["Si", 0.9865, 0.1935, 0.8124], ["O", 0.8726, 0.556, 0.6454], ["O", 0.6507, 0.9139, 0.5751], ["O", 0.6749, 0.0321, 0.3126], ["Si", 0.1742, 0.7339, 0.5865], ["O", 0.5894, 0.2373, 0.2763], ["Zr", 0.0493, 0.381, 0.3251], ["O", 0.255, 0.0405, 0.2817], ["O", 0.5712, 0.4501, 0.6523], ["O", 0.1849, 0.8521, 0.4739], ["O", 0.2744, 0.106, 0.5985], ["Si", 0.7487, 0.11, 0.7283], ["O", 0.4616, 0.6475, 0.7855], ["H", 0.99, 0.4499, 0.2324], ["H", 0.0688, 0.1729, 0.2233], ["H", 0.8857, 0.1863, 0.2066], ["H", 0.2025, 0.1542, 0.2158], ["H", 0.4634, 0.2199, 0.89], ["H", 0.1532, 0.5557, 0.8238], ["H", 0.3375, 0.4184, 0.8945], ["H", 0.8746, 0.9853, 0.8544]]}, "definitions": "The barrier for holes is the channel's valence edge less the insulator's, and that for electrons is the insulator's conduction edge less the channel's. By our own rule, the glass's valence edge passes over one filled level for every 20 anions, which in oxides usually puts it 0.2 to 0.7 eV under the highest, and with nitrogen can put it further. Its conduction edge passes over up to as many empty levels that are spread over fewer than ten atoms.", "run_times": ["r²SCAN and HSE06 on the channel in our DFT code, 2 runs (3 to 12 atoms): 22 to 28 s each on 16 vCPUs (AMD EPYC, Intel Xeon).", "melt, quench and vibrations of the glass with PET-MAD, 6 runs (105 atoms): 1,976 to 2,163 s each on 4 vCPUs (AMD EPYC).", "r²SCAN relaxation of the glass in our DFT code, 6 runs (105 atoms): 172 to 545 s each on 16 vCPUs (AMD EPYC, Intel Xeon).", "levels of the glass in our DFT code, once with HSE06 and twice with dielectric-dependent PBE0, 6 runs (105 atoms): 219 to 463 s each on 16 vCPUs (AMD EPYC, Intel Xeon).", "melt and quench of the film with PET-MAD, 16 runs (132 atoms): 818 to 2,270 s each on 4 vCPUs (AMD EPYC, Intel Xeon).", "relaxation of the sheet on the film with PET-MAD and D3, 16 runs (168 atoms): 542 to 811 s each on 4 vCPUs (AMD EPYC).", "r²SCAN+rVV10 relaxation of the stack in our DFT code, 16 runs (168 atoms): 67 to 172 s each on 16 vCPUs (AMD EPYC, Intel Xeon)."]}